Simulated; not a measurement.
{"formula": "Zr2TaB6", "space_group": "P6/mmm", "property": "Bader charges", "method": {"name": "r²SCAN, with Bader's analysis of the density", "program": "our DFT code", "known_error": "In our tests on over 100 crystals, our DFT code's and VASP's mean charges of an element differed by 0.01 e in the median, and by about 0.3 e at most, in perchlorates, where our DFT code's match a calculation with all the electrons."}, "notes": ["A Bader charge is not an oxidation state: in a salt it's usually smaller, and in an alloy it also counts how the atoms share the space.", "Our own script averages the atoms' charges, and gives any maximum of the density on a bond between two like atoms of a non-metal or metalloid to those atoms.", "Electrons between the atoms, as in an electride, count as an atom's unless the density has a maximum there.", "The values leave out spin–orbit coupling."], "values": {"mean_charges_e": {"Zr": 1.64, "Ta": 1.48, "B": -0.79}, "mean_basin_volumes_Å3": {"Zr": 11.4, "Ta": 12.4, "B": 8.9}}, "structure": {"cell": {"a": 5.436, "c": 3.463}, "sites": [["Zr", "2c", "1/3", "2/3", 0], ["Ta", "1a", 0, 0, 0], ["B", "6k", 0.3297, 0, 0.5]], "relaxed_in": "r²SCAN", "starting_structure": "a calculated one from the Alexandria database"}, "ground_state": {"method": "r²SCAN", "program": "our DFT code", "energy_above_hull_meV_per_atom": 13, "magnetic_order": "none"}, "run_times": {"this_property": ["Our DFT code, r²SCAN single point with Bader charges (9 atoms, 1,134 k-points): 16 s on 4 vCPUs (AMD EPYC)."]}}